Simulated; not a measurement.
{"formula": "Am6WO12", "space_group": "R-3", "property": "orbital make-up of the electronic states", "method": {"name": "r²SCAN, with Löwdin's projections of the states", "program": "our DFT code", "known_error": "In our tests on 61 crystals, our DFT code and VASP agreed within 0.05 eV on a centre and 1 point on a share nine times in ten, but another choice of orbitals often changes a share by 10 to 60% of itself, and typically moves a centre by 0.1 eV, or by 0.3 for an early metal's d and 0.7 for a metal's p."}, "notes": ["Our DFT code projects the states on free atoms' orbitals, made orthogonal by Löwdin's method, and our own script averages over energy, so counts and shares are approximate.", "A shell's centre is the mean energy of the middle 80% of its filled states, over all its element's atoms, and its marks are the means around their 10% and 90% points. Its count includes its share of the bonds, so a formally empty shell has one too.", "What a shell has below the lowest energy that is counted, as in the 2s bands of N, O and F, is left out, so its count can be short.", "Energies are from the valence-band top, and states are counted down to −12 eV. A shell may have gaps between its marks, so its centre is a mean and needn't be a level. Weight in a distant band can pull a mark far out, and the centre too.", "In reality the 5f states of Am are much changed by spin–orbit coupling and by correlation, which are left out, so their figures are only a rough guide.", "The shares of the highest filled and the lowest empty state are means over any states that are degenerate with them. Those within 0.3 eV can differ, since a flatter band nearby can outweigh that state.", "The rest of the states lies in shells that aren't named, such as most elements' outer s, or in no orbital, as between the atoms. Most metals' empty p shells aren't projected on, so their neighbours' counts and shares take in part of that weight.", "The d shell of Am is wide enough to take in part of the neighbours' states, so its weight in the filled states can be too high.", "These states are calculated without spin–orbit coupling, which would split W 5d.", "The remaining notes are on the crystal's structure and ground state.", "Nearly all the compounds of Am from which the hull is built are copies of like elements' compounds, so a missing competing phase is likelier than usual.", "A partly filled 5f shell has several states in r²SCAN, and a calculation can end in one that is up to 0.1 eV per atom above the lowest, with another gap and another ranking of the magnetic orders. In our tests against measurement, r²SCAN bound trivalent americium too weakly, by about 0.8 eV for each Am atom, and tetravalent by 0.4. So it can make americium divalent where it really isn't.", "The ground state's moments on americium are the spins alone, without the orbital moments that spin–orbit coupling brings. In trivalent americium, the usual kind, the orbital moment cancels the spin, so americium may really have no moment.", "r²SCAN puts the filled 5f levels of americium too high and the empty ones too low, so the real gap may be much wider than r²SCAN's, as it was by 1.5 to 2 eV in our tests of three dioxides.", "The ground state's two gaps alone don't show whether spin–orbit coupling has inverted the bands.", "r²SCAN can choose the wrong magnetic order, or give one to a crystal that really has none."], "caution": "The crystal's structure or ground state is in some doubt; see the notes after the results.", "structure": {"cell": {"a": 10.004, "c": 9.677}, "sites": [["Am", "18f", 0.0478, 0.2571, 0.6513], ["W", "3a", 0, 0, 0], ["O", "18f", 0.0334, 0.226, 0.4016], ["O", "18f", 0.0404, 0.1803, 0.8918]], "relaxed_in": "r²SCAN", "starting_structure": "a guess, made by putting other elements into another crystal's structure, with its cell estimated from like compounds, by learned potentials and a fit to DFT's volumes"}, "values": {"filled_shells": {"Am 6d": {"electrons_per_atom": 1.1, "centre_eV": -4.89, "lower_mark_eV": -6.4, "upper_mark_eV": -3.0}, "Am 5f": {"electrons_per_atom": 6.3, "centre_eV": -0.93, "lower_mark_eV": -2.8, "upper_mark_eV": -0.4}, "W 5d": {"electrons_per_atom": 3.1, "centre_eV": -6.62, "lower_mark_eV": -7.1, "upper_mark_eV": -4.3}, "O 2p": {"electrons_per_atom": 4.8, "centre_eV": -4.48, "lower_mark_eV": -6.4, "upper_mark_eV": -3.2}}, "shares_within_0.3_eV_of_the_valence_band_top_percent": {"Am 5f": 84, "O 2p": 12, "Am 6d": 2, "W 5d": 1, "the rest": 2}, "shares_within_0.3_eV_of_the_conduction_band_bottom_percent": {"Am 5f": 83, "O 2p": 8, "Am 6d": 6, "W 5d": 1, "the rest": 3}, "shares_of_the_highest_filled_state_percent": {"Am 5f": 73, "O 2p": 23, "Am 6d": 2, "the rest": 2}, "shares_of_the_lowest_empty_state_percent": {"Am 5f": 82, "Am 6d": 9, "O 2p": 5, "the rest": 3}, "other_spins_edge_below_the_valence_band_top_eV": 3.01, "other_spins_edge_above_the_conduction_band_bottom_eV": 1.0, "top_and_bottom_have_opposite_spins": false}, "ground_state": {"method": "r²SCAN", "program": "our DFT code", "energy_above_hull_meV_per_atom": 0, "magnetic_order": "ferromagnetic"}, "notes_on_the_results": {"notes": ["The remaining notes are on the crystal's structure and ground state.", "The gap depends on the magnetic order: on the k-points of the final runs in r²SCAN, an order with opposed spins at +11.7 meV per Am has a gap of about 0.4 eV, where the given order has none."]}, "run_times": {"this_property": ["Our DFT code, r²SCAN single point with density of states (19 atoms, 6×6×6 k-mesh, 9×9×9 k-mesh for the density of states, spin-polarised): 3.0 min on 16 vCPUs (Intel Xeon)."]}}